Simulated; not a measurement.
{"title": "the first reaction of Cl• near the Si–Si dimer bond of (*Si)₂(*SiCl)SiCl, on Si(100)-(2×1), with one Cl on each dimer atom (doped with P)", "sort": "an etchant's first reaction at a bond", "process": "chemical etching, by neutral molecules or atoms in a vacuum, with no ions, light or solvent", "equation": "the surface + Cl(g) → Cl (on the site's own Si49), with the surface's P37–Si41 and Si49–Cl73 parted, and Si41–Cl73 formed", "notation": "A star marks an atom that is bound to the rest of the solid, a dot a dangling bond, and (g) one molecule or atom in the gas.", "surface": "Si(100)-(2×1), with one Cl on each dimer atom. P took the place of one Si atom below the surface, two bonds from the reacting atom. The cell is neutral.", "molecules": ["Cl, chlorine atom"], "method": {"slab": "The slab was cut from the bulk crystal, with 7 atomic layers and an H-capped back. The lowest 2 layers and their H are held. For this record DFT relaxed all but the 32 held atoms of the slab's 80 (Si₅₅PH₁₆Cl₈), in a periodic cell of 10.87 by 10.87 Å at 90° (1.18 nm²) that is 25 Å high.", "dft": "Plane-wave PAW DFT, with a cutoff of 510 eV (around which the plane waves fade out), a 2×2 mesh of k-points shifted from Γ by 0.5 and 0.5 of a step, Gaussian smearing of 0.01 eV and a dipole correction. Each gas is one molecule in a box, at the same cutoff. Structures were converged on r²SCAN+rVV10's own forces, to 0.03 eV/Å unless a doubt says otherwise, by our optimiser, in which a learned potential only chooses the next point. Each energy is then a single point with a search for lower electronic states, magnetic ones included. The values in HSE06-D3(BJ), rev-vdW-DF2 and RPBE are such single points on r²SCAN+rVV10's structures, and not those methods' own minima or saddles. RPBE has no dispersion term, so can put a state that dispersion binds, as it does a large adsorbed molecule, far too high.", "search": "Paths were searched with the potential PET-MAD (PET-MAD-S 1.6, learned from r²SCAN without spin), with D3(BJ) added. From 2 choices of reacting atoms it relaxed 96 poses with the bonds half made, tried to climb from 2 of them to saddles, and drove the bonds from 10 other starts, and found 4 paths, repeats included. The choices were of these sorts: at the reacting atom; at its neighbour. One of the lowest paths was then tried in DFT. A lower path, or another reaction altogether, may exist. Any barrier between the gas and the path's start wasn't searched for in DFT. Beside those counts, a second search from 22 new starts, with another learned potential, offered DFT one further path. Paths that begin after some other reaction were refused. That was so for 8 of the first search's tries, so another reaction may come first.", "zero_point_terms": "They are harmonic, from the vibrations of 7 atoms at and around the reacting bonds, with all the others held.", "warnings": "The optimiser's points go through the program's interface for dynamics, which can warn of a trajectory's energy whenever the search jumps to an unrelated structure. A real change of electronic state at a given structure shows against its single point, and is then listed as a doubt."}, "known_errors": ["For five abstractions of H from silanes and germane by H or Br atoms in the gas, whose measured activation energies are 0.03 to 0.22 eV, r²SCAN+rVV10 and HSE06-D3(BJ) gave no barrier, and CCSD(T) on r²SCAN+rVV10's paths was 67% too low, so all missed our mark. The highest step of one atom's removal didn't predict the measured activation energies of eight whole etches of Si and SiO₂, and missed our mark. Three of those, all by halogens or their atoms, had a stage for which no path to a stable product was found, and the other five were off by 0.8 eV on average (about 80%).", "In a random 44 steps with a whole barrier, a harder search from another seed moved that by a mean 0.04 eV (3%), and lowered no highest saddle by over 0.05 eV, but in two it found only a barrier 0.3 or 0.5 eV (5 or 48%) higher. Of eight with a partial or stray path, it lowered one by 1.05 eV (75% of those barriers' mean). Of 11 with no barrier, it gave a saddle in one. ", "Energies are electronic ones, extrapolated to no smearing, with no zero-point, thermal or entropy terms and no spin–orbit coupling. They hold for this slab and coverage, and the slab's size wasn't varied for this case.", "Only this bond was searched, so the etchant may react more easily at another. ", "One dopant atom in so small a slab is very heavy doping (about 2% of its Si atoms), with no depletion layer. Where its carrier leaves the band for the reacting site, the k-mesh is coarse: in the DFT code a finer one lowered two such barriers on B-doped Si by 0.09 eV (6%)."], "doubts": ["Semilocal DFT spreads an unpaired electron too widely, which usually lowers a radical's barriers, and can remove them.", "Spin–orbit coupling is left out. It lowers a free halogen atom more than a bound one, so energies from the gas are too low, slightly for Cl and most for I.", "Some of these results are doubtful; see the notes after them."], "reacting_bonds": {"mechanism_searched": "A search for the cleavage of just this bond found no path from the whole etchant and surface. So this one asked only for the radical's binding to either of its atoms, and the equation tells what followed.", "how_the_search_began": "at the reacting atom", "bonds_to_form": ["Si49–Cl81"]}, "outcome": "No barrier was found along this path. DFT followed it downhill to the reacted state. It starts 0.60 eV below the reactants apart, with the gas's nearest atom 3.6 Å from one of the surface's.", "values": [{"quantity": "barrier from the path's start to its end", "definition": "No saddle was found, in r²SCAN+rVV10. The other methods didn't test that.", "eV": {"r²SCAN+rVV10": 0.0}}, {"quantity": "reaction energy", "definition": "The energy of the path's end less that of the reactants apart. It's negative where the step releases energy. The product is the minimum in which this path ends, and may not be the lowest.", "eV": {"r²SCAN+rVV10": -3.17, "HSE06-D3(BJ)": -3.14, "rev-vdW-DF2": -3.15, "RPBE": -2.45}, "agreement": "The slab's 3 methods with dispersion agree on the sign, and span 0.03 eV, or 1% of r²SCAN+rVV10's value. RPBE, without dispersion, has the same sign as r²SCAN+rVV10.", "zero_point_term_to_add_eV": {"r²SCAN+rVV10": 0.03}}], "states": {"about": "All of these are r²SCAN+rVV10's, unless a key names another method. An atom's number is its place in the cell, and a bonded neighbour is any atom within about 1.3 times the sum of the covalent radii, which at a saddle can be a mere contact. Energies count from the surface before the step, with any arriving gas far away. Bader's charges are left out where their basins were doubtful, and on a slab with covalent bonds between like atoms, where their signs can mislead. Löwdin's are on another scale, and are too positive by the electrons that their orbitals miss, as their mean shows. Atoms' moments are Hirshfeld's. A slab's gap and edges are those of the whole thin slab at its k-points, surface states and underside included, so they aren't the material's own. Those points omit Γ, so they can overstate even the slab's gap, and serve only to compare states. The dipole is the whole cell's, and is positive where its positive end is on top.", "in_order": [{"state": "the surface before the step", "is": "a minimum", "bonded_neighbours_Å": {"Si49": "Cl73 2.06, Si48 2.33, Si41 2.36, Si52 2.39"}, "loewdin_charges_e": {"Si49": 0.36, "mean of all atoms": 0.05}, "gap_eV": {"r²SCAN+rVV10": 0.0, "HSE06-D3(BJ)": 0.0}, "dipole_e_Å": -0.71}, {"state": "the arriving gas", "is": "an atom of Cl", "bonded_neighbours_Å": {"Cl81": "none"}, "loewdin_charges_e": {"Cl81": 0.01, "mean of all atoms": 0.01}, "moments_muB": {"molecule": 1.0, "Cl81": 1.0}}, {"state": "the path's start", "is": "no minimum, but the point from which DFT's free relaxation began, as the potential's search placed it", "energy_eV": -0.6, "lengths_Å": {"Si49–Cl81": 4.9}}, {"state": "the path's end", "is": "a minimum", "energy_eV": -3.17, "lengths_Å": {"Si49–Cl81": 2.06}, "bonded_neighbours_Å": {"Si49": "Cl81 2.06, Si48 2.36, Si41 2.37, Si52 2.39", "Cl81": "Si49 2.06"}, "loewdin_charges_e": {"Si49": 0.35, "Cl81": -0.19, "mean of all atoms": 0.04}, "gap_eV": {"r²SCAN+rVV10": 1.46, "HSE06-D3(BJ)": 1.92}, "dipole_e_Å": -0.76, "other_bonds_since_the_reactants": "Si41–Cl73 formed, and P37–Si41 and Si49–Cl73 parted"}]}, "structures": {"about": "Positions in Å of the reacting groups and the atoms that hold them, with the vacuum along +z. The minima and saddles are r²SCAN+rVV10's. The slab is periodic in its plane, so two bonded atoms may be printed a cell apart.", "the path's start": "Si41 4.17 6.70 13.66; Si48 1.41 4.00 13.72; Si49 3.22 4.92 14.90; Si52 4.92 3.22 14.90; Cl73 2.77 5.50 16.80; Cl81 2.79 2.95 19.37", "the path's end": "Si41 3.84 7.03 14.33; Si48 1.42 4.03 13.71; Si49 3.22 4.85 15.00; Si52 4.96 3.21 14.84; Cl73 2.82 8.05 15.91; Cl81 2.74 4.88 17.00"}, "notes_on_the_results": {"doubts": ["By the path's end, P37–Si41 and Si49–Cl73 parted too. The search didn't ask for that, and the energies include it."]}, "run_times": ["r²SCAN+rVV10 relaxation, with the learned potential PET-MAD choosing the steps, 8 runs (80 to 81 atoms): 146 to 1,892 s each on 16 vCPUs (AMD EPYC, Intel Xeon).", "r²SCAN+rVV10 single point, with a search for lower electronic states, 10 runs (80 to 81 atoms): 68 to 1,029 s each on 16 vCPUs (AMD EPYC, AMD EPYC 9755, Intel Xeon).", "search for the step's paths with the learned potential PET-MAD and D3(BJ), 2 runs (81 atoms): 392 to 2,120 s each on 16 vCPUs (AMD EPYC).", "starts for a second search with the learned potential PET-MAD and D3(BJ), 2 runs (81 atoms): 110 to 208 s each on 8 vCPUs (AMD EPYC).", "searches for saddles and their ends with a learned potential, and not DFT, 2 runs (81 atoms): 16 to 18 s each on one shared H100.", "single points on a second search's paths with the learned potential PET-MAD and D3(BJ), 2 runs (81 atoms): 45 to 49 s each on 4 vCPUs (AMD EPYC).", "r²SCAN+rVV10 relaxation of a molecule in the DFT code, with the learned potential PET-MAD choosing the steps (1 atoms): 75 s on 8 vCPUs (AMD EPYC).", "r²SCAN+rVV10 single point of a molecule in the DFT code, with a search for lower electronic states (1 atoms): 127 s on 8 vCPUs (AMD EPYC).", "r²SCAN+rVV10 search for saddles and their ends in the DFT code, with the learned potential PET-MAD choosing the steps, 2 runs (81 atoms): 1,150 to 1,888 s each on 16 vCPUs (AMD EPYC).", "search for the lowest product with the learned potential PET-MAD and D3(BJ) (81 atoms): 192 s on 16 vCPUs (AMD EPYC).", "rev-vdW-DF2 single point of a molecule in the DFT code, with a search for lower electronic states (1 atoms): 102 s on 8 vCPUs (AMD EPYC).", "RPBE single point of a molecule in the DFT code, with a search for lower electronic states (1 atoms): 35 s on 8 vCPUs (AMD EPYC).", "HSE06-D3(BJ) single point of a molecule in the DFT code, with a search for lower electronic states (1 atoms): 33 s on 8 vCPUs (AMD EPYC).", "rev-vdW-DF2 single point, with a search for lower electronic states, 4 runs (80 to 81 atoms): 68 to 202 s each on 16 vCPUs (AMD EPYC, Intel Xeon).", "RPBE single point, with a search for lower electronic states, 4 runs (80 to 81 atoms): 42 to 180 s each on 16 vCPUs (Intel Xeon).", "HSE06-D3(BJ) single point, with a search for lower electronic states, 2 runs (80 to 81 atoms): 316 to 584 s each on 16 vCPUs (Intel Xeon).", "r²SCAN+rVV10 force constants by finite differences in the DFT code, 4 runs (80 to 81 atoms): 486 to 1,420 s each on 16 vCPUs (AMD EPYC 9755).", "r²SCAN+rVV10 force constants by finite differences in the DFT code (1 atoms): 80 s on 8 vCPUs (AMD EPYC).", "HSE06-D3(BJ) single point, with a search for lower electronic states, 2 runs (80 to 81 atoms): 14 to 15 s each on one H100.", "search for open lines to the bond with the learned potential PET-MAD and D3(BJ) (81 atoms): 464 s on 16 vCPUs (Intel Xeon).", "r²SCAN+rVV10 search for a direct attack in the DFT code, with the learned potential PET-MAD choosing the steps, 8 runs (81 atoms): 779 to 3,111 s each on 16 vCPUs (AMD EPYC, Intel Xeon).", "search for an intact product with the learned potential PET-MAD and D3(BJ) (81 atoms): 304 s on 16 vCPUs (AMD EPYC)."]}